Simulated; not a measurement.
{"fragment": "H", "formula": "H", "covered_by": "O*, 12 in the cell, or 8.6 a nm²", "face": "Al₃Ta(110)", "about": "Part of a network of reactions for the thermal atomic layer deposition of Al3Ta on itself. The slab was cut from the crystal at rev-vdW-DF2's lattice (a = 3.846, c = 8.550 Å), and is 8.1 Å thick, with its lowest 57% of atoms held and Al outermost. In rev-vdW-DF2 it had the lowest surface energy of 23 endings of 9 low-index faces that aren't polar, each in its smallest cell, at chemical potentials midway between those of the film's equilibria with its two neighbouring solids. In rev-vdW-DF2's tests of this slab with Cl, CO and an adatom, a finer k-mesh than the energies' moved an energy of adsorption by up to 0.01 eV (0.7%), a wider cell (where the site was the same) by 0.01 eV (0.6%), and more held layers by 0.04 eV (2.3%), where the percentages are of those energies' mean size.", "method": "Plane-wave PAW DFT in our DFT code. rev-vdW-DF2 made the structures and vibrations, from starts that learned potentials proposed, and r²SCAN+rVV10, optB88-vdW and RPBE are single points on those structures. optB88-vdW is close kin to rev-vdW-DF2, so their agreement shows little. RPBE has no dispersion, so it binds large fragments too weakly, to the slab and to each other. A star marks what is adsorbed. Energies are electronic, with no zero-point energy unless they say so. PET-MAD ran with D3 dispersion. The slab is Al66Ta18, with its lowest 48 atoms held, in a cell of 1.40 nm² by 22.5 Å, with a dipole correction. Its k-mesh is 2×2 shifted for structures and 3×3 for energies, which are extrapolated from a Gaussian smearing of 0.2 eV. Each energy had a search for lower electronic states. rev-vdW-DF2's also tested for a magnet, and the other methods have spin only where it found one. In a bond or a structure the slab's atoms are marked (s) and the layer's (l), and z is from the slab's highest atom under the layer alone. Atoms count as bonded within 1.22 times the sum of their covalent radii plus 0.1 Å, and hollows of different stacking aren't told apart. Wavenumbers are with the slab held still, so by the reduced mass the stretch of a bond to one of its atoms is too low, by up to about half where that atom is much the lighter. The layer is held still too, so the stretch of a heavy atom's bond to one of its light atoms can be several times too low. The layer's copies are spectators, and whatever the equation names is added to them. Every structure has that same count, which stay whole on the slab but are arranged anew, and its energy is taken against the layer alone, as its own search arranged it, which needn't be the lowest way. What is added can squeeze the spectators into the rest of a small cell, which can cost more than on a wide face at this coverage. Only a metal atom that is added, bare or in a complex, may bond to spectators, and not if one of its ligands is their like. Any other bond to one counts as another species, and so as another step. Whether such a layer would form, or last at a process's temperature, isn't tested here.", "the_layer_alone_in_rev-vdW-DF2": {"copies_by_their_bonds": {"O to 2 Al and 1 Ta": 8, "O to 2 Al": 2, "O to 3 Al": 2}}, "known_errors": ["Against 9 binding energies of H, O and small molecules on Ru, Rh and Ir, derived from measurements, the mean absolute error was 0.33 eV (29% of the mean size) in rev-vdW-DF2, 0.49 (43%) in r²SCAN+rVV10, 0.33 (29%) in optB88-vdW and 0.29 (25%) in RPBE. In rev-vdW-DF2, all of them were too strong. RPBE's error is mostly that of NH₃ and two alkanes, which it binds too weakly or not at all. In rev-vdW-DF2, 7 differences between them of over 0.2 eV (0.61 on average) were 25% off, and 100% had the right sign. So rev-vdW-DF2 missed our pass mark (0.2 eV and 25%, with differences under 50% off and 85% right in sign). Trends between faces are barely tested. No measured case had a halogen, a precursor or a large ligand, or was on Mo or a compound.", "That check is of clean faces. Among spectators only two values were checked, water's binding among O on Ru and CO's barrier to burning among O on Rh (with 0.44 of a layer, against the measured 0.5), and the mean absolute error was 0.18 eV (20% of the mean size) in rev-vdW-DF2, 0.33 (37%) in r²SCAN+rVV10, 0.18 (21%) in optB88-vdW and 0.27 (30%) in RPBE. These are too few for a pass.", "A lower arrangement may exist. A fragment that is no step's reactant has seldom had such a start.", "Of 161 random states and tops on covered faces, a search twice as long from another seed found one lower by over 0.1 eV for 29 (18%), by 1.12 eV at most, and only a higher one for 25. It found one for 1 of the 2 that had none.", "In 14 random cases with no spin in the narrower cells, VASP's r²SCAN+rVV10 gave the saddles' heights over their two ends within 0.008 eV of this program's on average (1.0% of their mean size), and 0.04 eV at worst."], "search": "The learned potential PET-MAD relaxed 68 starts, and then 32 changes to the lowest. Some were set aside, as it bonded to a spectator (4 starts). Another learned potential relaxed the lowest again. DFT relaxed 5 of the proposed structures.", "reaction": "0.5 H2(g) → H*", "its_energy_eV": {"covered": {"rev-vdW-DF2": -0.4, "r²SCAN+rVV10": -0.6, "optB88-vdW": -0.35, "RPBE": -0.22, "range": "0.38 eV, 97% of their mean size (0.25 eV without RPBE)", "signs": "agree"}, "clean": {"rev-vdW-DF2": 0.06, "r²SCAN+rVV10": 0.05, "optB88-vdW": 0.05, "RPBE": 0.14}}, "rise_from_the_clean_face_eV": {"rev-vdW-DF2": -0.46, "r²SCAN+rVV10": -0.65, "optB88-vdW": -0.4, "RPBE": -0.37, "range": "0.28 eV, 60% of their mean size (0.25 eV without RPBE)", "signs": "agree"}, "in_rev-vdW-DF2": {"bonded": "H to 2 Al and 1 Ta", "bonded_on_the_clean_face": "H to 2 Al", "bonds_to_the_slab_Å": {"H1–Ta(s)": [1.87], "H1–Al(s)": [1.98, 2.02]}, "bader_charge_e": "not given, as its basins were doubtful", "work_function_eV": {"the_layer_alone": 4.95, "with_it": 4.79}, "wavenumbers_cm-1": "610 836 1511", "to_the_nearest_spectators_Å": ["H1–O(l) 2.48", "H1–O(l) 2.62", "H1–O(l) 3.58"], "structure_Å": "H1 0.00 0.00 -0.14; Ta(s) 0.19 0.64 -1.89; Al(s) 1.39 -1.36 -0.51; Al(s) -1.30 -1.52 -0.34; O(l) 0.12 -2.48 0.03; O(l) -2.60 -0.33 -0.04; O(l) 2.80 -2.23 0.03"}, "doubts": ["Some of these results are doubtful; see the notes after them."], "notes_on_the_results": {"doubts": ["In rev-vdW-DF2 2 of 5 starts of H* didn't stay as they were. The lowest of those moved an atom of the surface by 1.9 Å, 0.03 eV below the given state, which may be short-lived."]}, "run_times": ["a search for a fragment's layers with the learned potential PET-MAD (117 atoms): 8,488 s on 16 vCPUs (AMD EPYC).", "anneals by molecular dynamics, and relaxations with a learned potential, and not DFT (96 atoms): 105 s on one shared H100.", "relaxations with a learned potential, and not DFT, 2 runs (96 to 97 atoms): 1 s each on one shared H100.", "rev-vdW-DF2 relaxation of a slab in our DFT code, 10 runs (96 to 97 atoms): 63 to 289 s each on 16 vCPUs (AMD EPYC, Intel Xeon).", "rev-vdW-DF2 single point on a slab in our DFT code, with a search for lower electronic states, 5 runs (96 to 97 atoms): 18 to 706 s each on 16 vCPUs (AMD EPYC, Intel Xeon).", "a search for a fragment's poses with the learned potential PET-MAD (85 atoms): 38 s on 16 vCPUs (Intel Xeon).", "a search for a fragment's poses among spectators with the learned potential PET-MAD (97 atoms): 231 s on 16 vCPUs (AMD EPYC).", "r²SCAN+rVV10 single point on a slab in our DFT code, with a search for lower electronic states, 3 runs (96 to 97 atoms): 176 to 264 s each on 16 vCPUs (AMD EPYC, Intel Xeon).", "optB88-vdW single point on a slab in our DFT code, with a search for lower electronic states, 3 runs (96 to 97 atoms): 58 to 85 s each on 16 vCPUs (AMD EPYC, Intel Xeon).", "RPBE single point on a slab in our DFT code, with a search for lower electronic states, 3 runs (96 to 97 atoms): 29 to 67 s each on 16 vCPUs (AMD EPYC, Intel Xeon).", "rev-vdW-DF2 force constants of an adsorbate by finite differences in our DFT code (97 atoms): 90 s on 16 vCPUs (AMD EPYC)."]}